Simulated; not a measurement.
{"formula": "VCrAl", "space_group": "P3m1", "property": "magnetic ground state among collinear orders", "method": {"name": "r²SCAN", "program": "dft", "known_error": "On metals of V to Ni other than oxides and halides in our tests, it told rightly whether a magnet has a net moment or is an antiferromagnet in 82 of 96, made strong magnets' net moments 14% too large on average, and gave moments to 13 of 22 that have no magnetic order. Its competing phases and elements may have used any of our builds. Put on one zero, their energies agreed within 0.13 meV per atom in nine of ten, but about one magnetic run in fifty ended in another state."}, "notes": ["The moments are spins alone, and a site's is that within a sphere whose radius is about 0.4 of its atom's shortest bond.", "r²SCAN puts the magnetic metals Cr, Fe and Co too low in energy beside many of their compounds, so one that has been made can seem unstable, most of all where that element is among its competing phases.", "Plain r²SCAN's moments in the antiferromagnetic metals that we tested were about right where the measured ones are large, but 1 to 2 μB too high where those are about 2 μB or less. Plain r²SCAN also gives moments, small or large, to many metals that have no magnetic order."], "caution": "Some of these results are doubtful; see the notes after them.", "values": {"magnetic_order": "antiferromagnetic", "kind_of_order_is_decided_in_this_method": true, "net_moment_μB_per_formula_unit": 0.0, "site_moments_μB": {"V": [1.41, -1.41], "Cr": [2.07, -2.07]}, "list_of_orders": [{"order": "the ground state's order (spins opposed in all of the Cr–V pairs at 2.54 Å and all of the V–V pairs at 2.63 Å)", "energy_meV_per_magnetic_atom": -96}, {"order": "Cr opposed to V (spins opposed in all of the Cr–V pairs at 2.54 Å and none of the V–V pairs at 2.63 Å) (0.9 μB on V and 1.0 μB on Cr)", "energy_meV_per_magnetic_atom": 0}, {"order": "spins opposed in 2/3 of the Cr–V pairs at 2.54 Å and all of the V–V pairs at 2.63 Å (0.6 μB on V and 1.2 μB on Cr)", "energy_meV_per_magnetic_atom": 1.9}]}, "structure": {"cell": {"a": 4.248, "c": 2.627}, "sites": [["V", "1a", 0, 0, 0], ["Cr", "1b", "1/3", "2/3", 0.2475], ["Al", "1c", "2/3", "1/3", 0.6141]], "relaxed_in": "r²SCAN", "starting_structure": "a calculated one from the Alexandria database"}, "ground_state": {"method": "r²SCAN", "program": "dft", "energy_above_hull_meV_per_atom": 66}, "notes_on_the_results": {"notes": ["By their coarse meshes of k-points, the list's energies can be several meV off.", "Another structure of this formula, one from OQMD in space group I4mm, lies 43 meV per atom below the crystal.", "Spins are opposed in all of the Cr–V pairs at 2.54 Å and in all of the Cr–Cr pairs at 2.63 Å.", "This is the lowest state found from 21 collinear starts. The list's distances and energies, per V or Cr atom, are from rougher runs with fewer k-points, on one structure close to the final one. With the two compared states relaxed and with the full k-points, this state lies 72 meV per V or Cr atom below the state that parallel spins led to. Some spins of a parallel start turned over by themselves, so there is no relaxed parallel state to compare with."]}}